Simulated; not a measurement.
{"formula": "Rb3NaCo2Br8", "space_group": "P-3m1", "property": "electric field gradients and quadrupole couplings", "method": {"name": "r²SCAN+U+rVV10 (U = 2.3 eV on Co)", "program": "dft", "known_error": "In our tests on 74 crystals, none a known magnet or with a U, 83 quadrupole couplings lay typically 10% from the measured ones, but small ones can be far off, and in four salts with nearly degenerate d orbitals Fe's Mössbauer splittings were mostly 1.6 to 3 times too large."}, "notes": ["The gradients are for atoms at rest. Vzz is the tensor's principal value of largest size. A coupling is the size of eQVzz/h, for the isotope's tabulated quadrupole moment Q (Stone, IAEA, INDC(NDS)-0833, 2021). A site's number counts its element's sites in the structure's order.", "The gradients are those of the magnetic state, whose order, uneven filling of the orbitals or slight distortion can give a site a gradient or an asymmetry that the structure's symmetry forbids. Where it makes a site's atoms differ, the largest is given. An NQR line leaves out the hyperfine field of that order, which would split it.", "The remaining notes are on the crystal's structure and ground state.", "In our tests on five chlorides and bromides, the gap in r²SCAN with a U was up to 1.5 eV too narrow.", "r²SCAN+U+rVV10 can choose the wrong magnetic order, or give one to a crystal that really has none."], "caution": "The crystal's structure or ground state is in some doubt; see the notes after the results.", "values": {"sites": {"Rb1": {"Vzz_1e21_V_per_m2": -2.38, "asymmetry": 0.0, "isotope": "87Rb", "quadrupole_coupling_size_MHz": 7.67, "highest_NQR_line_MHz": 3.83}, "Rb2": {"Vzz_1e21_V_per_m2": -2.31, "asymmetry": 0.0, "isotope": "87Rb", "quadrupole_coupling_size_MHz": 7.46, "highest_NQR_line_MHz": 3.73}, "Na": {"Vzz_1e21_V_per_m2": -0.193, "asymmetry": 0.01, "isotope": "23Na", "quadrupole_coupling_size_MHz": 0.485, "highest_NQR_line_MHz": 0.243}, "Co": {"Vzz_1e21_V_per_m2": 0.8, "asymmetry": 0.02, "isotope": "59Co", "quadrupole_coupling_size_MHz": 8.09, "highest_NQR_line_MHz": 1.73}, "Br1": {"Vzz_1e21_V_per_m2": 20.8, "asymmetry": 0.0, "Vzz_axis": "along c (towards a neighbouring Co)", "isotope": "79Br", "quadrupole_coupling_size_MHz": 155, "highest_NQR_line_MHz": 77.7}, "Br2": {"Vzz_1e21_V_per_m2": 16.7, "asymmetry": 0.17, "Vzz_axis": "towards a neighbouring Co", "isotope": "79Br", "quadrupole_coupling_size_MHz": 125, "highest_NQR_line_MHz": 62.6}}}, "structure": {"cell": {"a": 7.557, "c": 9.529}, "sites": [["Rb", "1a", 0, 0, 0], ["Rb", "2d", "1/3", "2/3", 0.3856], ["Na", "1b", 0, 0, 0.5], ["Co", "2d", "1/3", "2/3", 0.7967], ["Br", "2d", "1/3", "2/3", 0.044], ["Br", "6i", 0.1656, 0.8344, 0.6919]], "relaxed_in": "r²SCAN+U+rVV10 (U = 2.3 eV on Co)", "starting_structure": "a calculated one from the Alexandria database"}, "ground_state": {"method": "r²SCAN+U+rVV10", "program": "dft", "energy_above_hull_meV_per_atom": 38, "magnetic_order": "antiferromagnetic"}, "notes_on_the_results": {"notes": ["By Löwdin's projections, Br1's p orbital along the axis of Vzz holds 1.76 electrons, and the two across it 1.95 each on average; Br2's p orbital along the axis of Vzz holds 1.79 electrons, and the two across it 1.94 each on average. These counts move charge from anions to cations, so they compare only between sites with like neighbours, and to about 0.03 electron. In our tests an imbalance of under 0.2 electron followed the gradient poorly.", "The remaining notes are on the crystal's structure and ground state.", "The electrons with a U may settle in several states, and this is the lowest that a search found in this cell."]}, "run_times": {"this_property": ["r²SCAN+U+rVV10 single point with electric field gradients (28 atoms, 72 k-points, spin-polarised): 91 s on 16 vCPUs (Intel Xeon).", "r²SCAN+U+rVV10 single point (28 atoms, 72 k-points, spin-polarised): 1.7 min on 16 vCPUs (Intel Xeon).", "Together these used 51 vCPU-minutes."]}}